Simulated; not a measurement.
{"formula": "Li6CoOF6", "space_group": "C2/m", "property": "orbital make-up of the electronic states", "method": {"name": "r²SCAN+U (U = 2.3 eV on Co), with Löwdin's projections of the states", "program": "our DFT code", "known_error": "In our tests on eleven compounds of Cr to Ni, VASP's U, which acts on other orbitals than our DFT code's, gave the d states 1 to 9 points more of the valence edge, in one made the lowest empty state another band's, and moved the d states' centre up by up to 0.4 eV and the anion's p down by up to 0.6 in the five where those were compared, while another choice of orbitals often changes a share by 10 to 60% of itself."}, "notes": ["Our DFT code projects the states on free atoms' orbitals, made orthogonal by Löwdin's method, and our own script averages over energy, so counts and shares are approximate.", "A shell's centre is the mean energy of the middle 80% of its filled states, over all its element's atoms, and its marks are the means around their 10% and 90% points. Its count includes its share of the bonds, so a formally empty shell has one too.", "What a shell has below the lowest energy that is counted, as in the 2s bands of N, O and F, is left out, so its count can be short.", "Energies are from the valence-band top, and states are counted down to −12 eV. A shell may have gaps between its marks, so its centre is a mean and needn't be a level. Weight in a distant band can pull a mark far out, and the centre too.", "The U lowers the filled states of the shell that it acts on and raises the empty ones, so these figures depend on its size.", "The shares of the highest filled and the lowest empty state are means over any states that are degenerate with them. Those within 0.3 eV can differ, since a flatter band nearby can outweigh that state.", "The rest of the states lies in shells that aren't named, such as most elements' outer s, or in no orbital, as between the atoms. Most metals' empty p shells aren't projected on, so their neighbours' counts and shares take in part of that weight.", "The remaining notes are on the crystal's structure and ground state.", "In our tests on five chlorides and bromides, the gap in r²SCAN with a U was up to 1.5 eV too narrow. We have tested no fluoride, whose gap may be several eV too narrow.", "r²SCAN+U can choose the wrong magnetic order, or give one to a crystal that really has none.", "With a U, an order of the d orbitals can distort a crystal far more than it really does."], "caution": "The crystal's structure or ground state is in some doubt; see the notes after the results.", "values": {"filled_shells": {"Co 3d": {"electrons_per_atom": 7.2, "centre_eV": -2.86, "lower_mark_eV": -5.9, "upper_mark_eV": -0.5}, "O 2p": {"electrons_per_atom": 5.3, "centre_eV": -3.51, "lower_mark_eV": -6.2, "upper_mark_eV": -0.7}, "F 2p": {"electrons_per_atom": 5.8, "centre_eV": -5.2, "lower_mark_eV": -6.4, "upper_mark_eV": -4.2}}, "shares_within_0.3_eV_of_the_valence_band_top_percent": {"Co 3d": 56, "O 2p": 42, "the rest": 2}, "shares_within_0.3_eV_of_the_conduction_band_bottom_percent": {"Co 3d": 91, "O 2p": 6, "the rest": 2}, "shares_of_the_highest_filled_state_percent": {"Co 3d": 57, "O 2p": 41, "the rest": 2}, "shares_of_the_lowest_empty_state_percent": {"Co 3d": 90, "O 2p": 6, "the rest": 4}}, "structure": {"cell": {"a": 28.641, "b": 2.868, "c": 2.866, "beta": 95.42}, "sites": [["Li", "4i", 0.1464, 0, 0.1521], ["Li", "4i", 0.2847, 0, 0.2827], ["Li", "4i", 0.4247, 0, 0.4174], ["Co", "2a", 0, 0, 0], ["O", "2d", 0, 0.5, 0.5], ["F", "4i", 0.0774, 0, 0.0885], ["F", "4i", 0.2154, 0, 0.2174], ["F", "4i", 0.354, 0, 0.348]], "relaxed_in": "r²SCAN+U (U = 2.3 eV on Co)", "starting_structure": "a calculated one from the Materials Project"}, "ground_state": {"method": "r²SCAN+U", "program": "our DFT code", "energy_above_hull_meV_per_atom": 29, "magnetic_order": "antiferromagnetic"}, "notes_on_the_results": {"notes": ["The remaining notes are on the crystal's structure and ground state.", "The crystal's structure is within 0.1 Å of space group I4/mmm.", "The crystal's relaxation began in space group I4/mmm with 14 atoms in the primitive cell, and didn't keep that symmetry.", "The electrons with a U may settle in several states, and this is the lowest that a search found in this cell."]}, "run_times": {"this_property": ["Our DFT code, r²SCAN+U single point with density of states (28 atoms, 405 k-points, 3,610-point k-mesh for the density of states, spin-polarised): 11 min on 16 vCPUs (Intel Xeon)."]}}